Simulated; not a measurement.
{"formula": "NiAlCrO4", "space_group": "P4_122", "property": "altermagnetism and spin splitting", "method": {"name": "r²SCAN+U (U = 2.4 eV on Ni and 1 eV on Cr)", "program": "dft", "known_error": "Its classing of a given order agreed with a second analysis for all 137 antiferromagnets in our tests, so it is as sure as the calculated order and structure."}, "notes": ["In the calculated order, spins are parallel out to 2.86 Å, and opposed in half of the Cr–Ni pairs at 2.89 Å and in all of the Cr–Cr pairs at 2.90 Å. The real crystal's pattern can be another.", "The remaining notes are on the crystal's structure and ground state.", "In our tests on oxides, the gap in r²SCAN with a U missed measured ones by 0.5 eV on average, and was about as often too wide as too narrow.", "r²SCAN+U can choose the wrong magnetic order, or give one to a crystal that really has none."], "caution": "The crystal's structure or ground state is in some doubt; see the notes after the results.", "values": {"is_altermagnet": false, "largest_spin_moment_within_a_sphere_μB": 2.43, "best_other_order_less_best_altermagnet_meV_per_magnetic_atom": -2.9}, "structure": {"cell": {"a": 5.78, "c": 8.155}, "sites": [["Ni", "4a", 0, 0.2463, 0], ["Al", "4c", 0.2511, 0.2511, 0.375], ["Cr", "4b", 0.5, 0.2475, 0], ["O", "8d", 0.0047, 0.2588, 0.7469], ["O", "8d", 0.258, 0.4971, 0.9945]], "relaxed_in": "r²SCAN+U (U = 2.4 eV on Ni and 1 eV on Cr)", "starting_structure": "a calculated one from the Open Quantum Materials Database"}, "ground_state": {"method": "r²SCAN+U", "program": "dft", "energy_above_hull_meV_per_atom": 0, "magnetic_order": "antiferromagnetic"}, "notes_on_the_results": {"notes": ["It isn't an altermagnet, since a translation takes one spin's atoms to the other's, which makes the two spins' bands the same at every k-point. Of the orders that were searched, the best altermagnet lies 2.9 meV per Ni or Cr atom higher. That compares the best order of each sort on the structure and k-points of the search's rougher runs, and so leaves out what each gains by relaxing.", "The remaining notes are on the crystal's structure and ground state.", "In rougher runs, whose k-points may differ, another magnetic order has nearly the lowest one's energy, and a gap in r²SCAN+U that is about 0.3 eV narrower."]}}